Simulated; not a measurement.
{"formula": "BaGaNbO5", "space_group": "C2/c", "property": "elastic stiffness", "method": {"name": "r²SCAN, from the stresses under strains of about 1% with the atoms relaxed, at 0 K", "program": "dft", "known_error": "In our tests of r²SCAN on semiconductors and insulators without moments, the bulk modulus was typically 6% from the measured one (167 crystals), and the shear modulus 4%, mostly too high (57)."}, "notes": ["The constants are the independent ones, in Voigt's notation, with x along a and y in the plane of a and b.", "The remaining notes are on the crystal's structure and ground state.", "In a wide-gap oxide of Ti, V, Nb, Ta, Mo or W, the gap in r²SCAN is typically 0 to 15% below the measured edge of absorption, by our tests."], "structure": {"cell": {"a": 7.077, "b": 9.462, "c": 7.559, "beta": 113.8}, "sites": [["Ba", "4e", 0, 0.3314, 0.25], ["Ga", "4e", 0, 0.6895, 0.25], ["Nb", "4a", 0, 0, 0], ["O", "4e", 0, 0.0541, 0.25], ["O", "8f", 0.089, 0.1971, 0.5991], ["O", "8f", 0.2073, 0.4323, 0.9064]], "relaxed_in": "r²SCAN", "starting_structure": "a calculated one from the Alexandria database"}, "values": {"bulk_modulus_GPa": null, "shear_modulus_GPa": null, "young_modulus_GPa": null, "poisson_ratio": null, "elastically_stable": false, "elastic_constants_GPa": {"C11": 185, "C12": 72.7, "C13": 85.0, "C22": 248, "C23": 90.4, "C33": 231, "C44": -2.3, "C55": 86.8, "C66": 52.5, "C15": 64.0, "C25": 14.5, "C35": -18.8, "C46": 21.0}, "density_g_per_cm3": 5.45}, "ground_state": {"method": "r²SCAN", "program": "dft", "energy_above_hull_meV_per_atom": 33, "magnetic_order": "none"}, "notes_on_the_results": {"notes": ["The crystal is mechanically unstable, and has no moduli: a strain in the proportions ε₄ = 1, ε₆ = −0.3 lowers its energy."]}, "run_times": {"this_property": ["r²SCAN relaxation in a fixed cell for the elastic constants, 9 runs (16 atoms, 84 k-points): from 13 s to 25 s (both of those: 5 steps) on 16 vCPUs, summing to 2.6 min."]}}